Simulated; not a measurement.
{"formula": "Rb3CeBr6", "space_group": "P2_1/c", "property": "refractive index and optical absorption", "method": {"name": "r²SCAN+U by independent particles, moved to HSE06's gap, without excitons, local fields, phonons or spin–orbit coupling", "program": "dft", "known_error": "We have no test on magnets, and in our tests on 54 other crystals with direct gaps over 1.2 eV, it missed the refractive index measured below the gap by 3% on average."}, "notes": ["Spin–orbit coupling, which is left out, splits a partly filled f shell, and may change the gap and this spectrum markedly.", "The onsets share the error of HSE06's gap. We have no test on such magnets, and in our tests on 44 magnetic insulators of 3d metals HSE06 missed the measured gap by 0.7 eV on average.", "Coordinates of k are in the reciprocal axes of the conventional cell.", "The remaining notes are on the crystal's structure and ground state.", "In our tests on UO₂, CeO₂ and CeF₃, the gap in r²SCAN+U was about 1 to 3 eV too narrow (against the measured gaps in Chen and Kaltsoyannis, J. Phys. Chem. C 126, 11426, 2022; Lukens et al., Chemical Science, 2023; and Itoh et al., Journal of Luminescence, 2009).", "r²SCAN+U can choose the wrong magnetic order, or give one to a crystal that really has none."], "caution": "Some of these results are doubtful; see the notes after them.", "values": {"refractive_index_at_long_wavelengths": 1.57, "electronic_permittivity": 2.48, "refractive_index_at_589_nm": 1.59, "birefringence_at_long_wavelengths": 0.005, "birefringence_at_589_nm": 0.006, "abbe_number": 52, "onset_of_direct_absorption_at_1_per_μm_eV": 6.31, "onset_above_band_gap_eV": 1.46, "onset_of_direct_absorption_at_10_per_μm_eV": 7.25, "direct_absorption_at_589_nm_per_μm": 0, "efficiency_of_an_ideal_solar_cell_0.5_μm_thick_by_direct_absorption_percent": 0.0}, "structure": {"cell": {"a": 8.083, "b": 8.772, "c": 13.874, "beta": 123.23}, "sites": [["Rb", "2a", 0, 0, 0], ["Rb", "4e", 0.2096, 0.0811, 0.7424], ["Ce", "2d", 0.5, 0, 0.5], ["Br", "4e", 0.1517, 0.1746, 0.4454], ["Br", "4e", 0.2585, 0.7215, 0.4223], ["Br", "4e", 0.4032, 0.0597, 0.2677]], "relaxed_in": "r²SCAN+U (U = 1 eV on Ce)", "starting_structure": "a calculated one from the Alexandria database"}, "ground_state": {"method": "r²SCAN+U", "program": "dft", "energy_above_hull_meV_per_atom": 18, "magnetic_order": "ferromagnetic", "kind_of_order_is_decided_in_this_method": false}, "notes_on_the_results": {"notes": ["Every transition is moved up by 2.70 eV, which makes the least direct gap 4.85 eV, as in HSE06. That is also its band gap.", "The transition across r²SCAN+U's least direct gap, at the zone-boundary point k = (0, 0.5, 0), is forbidden or nearly so: its Kane energy 2|p|²/m is under 0.01 eV. No transition at that point up to 3.0 eV higher has a mean Kane energy of 1 eV.", "Direct absorption that is under 1 per μm, but can still matter in a thick piece, begins at the least direct gap of 4.85 eV.", "The polarisations' onsets lie close together: their spread, from where one reaches 1 per μm to where all do, is 0.05 eV.", "Up to 12 eV, the mean ε₂, smoothed by 0.1 eV, has peaks of 0.34 at 6.5 eV, 0.58 at 7.4 eV, 4.1 at 8.5 eV and 4.2 at 10.5 eV.", "The shift exceeds the gap that it corrects, so the strength of the absorption near the edge is uncertain. Where that absorption is strong, the index is uncertain too, even at long wavelengths. In a magnet one shift for all transitions is crude, and those within an ion's own shell, which colour many such crystals, are missing. r²SCAN+U misplaces the f levels of Ce, so the transitions from or to them are unreliable.", "The remaining notes are on the crystal's structure and ground state.", "The magnetic order is undecided, since the lowest states are too close to rank with confidence. The spins lie 8.1 Å or more apart and hardly couple, so they would be paramagnetic at all but the lowest temperatures."]}, "run_times": {"this_property": ["HSE06 single point with band energies (20 atoms, 12 k-points, bands at 7 k-points, spin-polarised): 22 min on 32 vCPUs (Intel Xeon).", "r²SCAN+U single point with independent-particle optics, 2 runs (20 atoms, 60 k-points, spin-polarised): 2.0 min (1 k-point for the optics, 68 empty bands) and 42 min (160 empty bands, k·p interpolation between the k-points) on 16 vCPUs (Intel Xeon).", "Together these used 24 vCPU-hours."]}}